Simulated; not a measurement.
{"formula": "LaMnInS3", "space_group": "Pnma", "property": "effective masses", "method": {"name": "r²SCAN without spin–orbit coupling or phonons, as the bare bands' conductivity masses, averaged over each edge's carriers at 300 K", "program": "The DFT code and BoltzTraP2 26.3.1", "known_error": "We have no test on magnets, whose masses depend strongly on the functional."}, "notes": ["A carrier's mass is the harmonic mean over directions.", "The distance to the next band is the least at one k-point, among the states within 0.1 eV of the edge.", "The masses are averaged over magnetic domains.", "Spin–orbit coupling on its heavy atoms can change the masses markedly.", "The moments are held in their order, which a real crystal may have lost at 300 K. Another order, even of nearly the same energy, can halve or double a heavy mass.", "The remaining notes are on the crystal's structure and ground state.", "r²SCAN can choose the wrong magnetic order, or give one to a crystal that really has none."], "caution": "The crystal's structure or ground state is in some doubt; see the notes after the results.", "structure": {"cell": {"a": 11.667, "b": 4.254, "c": 11.91}, "sites": [["La", "4c", 0.0115, 0.25, 0.1728], ["Mn", "4c", 0.2578, 0.25, 0.8119], ["In", "4c", 0.161, 0.25, 0.525], ["S", "4c", 0.1076, 0.25, 0.9451], ["S", "4c", 0.2713, 0.25, 0.2135], ["S", "4c", 0.4596, 0.25, 0.8388]], "relaxed_in": "r²SCAN", "starting_structure": "a calculated one from the Open Quantum Materials Database"}, "values": {"electron_mass_mₑ": 2.6, "electron_masses_by_direction_mₑ": {"along c": 1.8, "along b": 2.1, "along a": 10}, "electron_density_of_states_mass_mₑ": 5.0, "effective_density_of_conduction_states_at_300_K_per_cm3": 2.8e+20, "distance_to_the_next_conduction_band_of_its_spin_eV": 0.0, "hole_mass_mₑ": 2.2, "hole_masses_by_direction_mₑ": {"along b": 1.5, "along a": 1.8, "along c": 6.2}, "hole_density_of_states_mass_mₑ": 3.0, "effective_density_of_valence_states_at_300_K_per_cm3": 1.3e+20, "distance_to_the_next_valence_band_of_its_spin_eV": 0.0}, "ground_state": {"method": "r²SCAN", "program": "dft", "energy_above_hull_meV_per_atom": 68, "magnetic_order": "antiferromagnetic"}, "notes_on_the_results": {"notes": ["The magnetic cell is twice as large as the crystal's primitive cell. That folds the bands, so the next band can be the same one, brought from another wavevector.", "The remaining notes are on the crystal's structure and ground state.", "In its magnetic order, a distortion shifts atoms by up to 0.03 Å, which is averaged out in the structure that is given.", "Without a U, the gap in r²SCAN of a compound with moments on an open d shell can be several times too narrow."]}, "run_times": {"this_property": ["r²SCAN single point with band energies, 11 runs (48 atoms, 40 k-points, spin-polarised): from 50 s (bands at 2 k-points) to 9.4 min (bands at 160 k-points) on 16 vCPUs (AMD EPYC), summing to 60 min.", "BoltzTraP2, band interpolation and Boltzmann transport (48 atoms, 28 bands, 654 irreducible k-points): 17 s on 4 vCPUs (AMD EPYC).", "Together these used 16 vCPU-hours."]}}